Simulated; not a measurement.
{"formula": "HfTi2Ga2", "space_group": "P4/mbm", "property": "orbital make-up of the electronic states", "method": {"name": "r²SCAN, with Löwdin's projections of the states", "program": "our DFT code", "known_error": "In our tests on 61 crystals, our DFT code and VASP agreed within 0.05 eV on a centre and 1 point on a share nine times in ten, but another choice of orbitals often changes a share by 10 to 60% of itself, and typically moves a centre by 0.1 eV, or by 0.3 for an early metal's d and 0.7 for a metal's p."}, "notes": ["Our DFT code projects the states on free atoms' orbitals, made orthogonal by Löwdin's method, and our own script averages over energy, so counts and shares are approximate.", "A shell's centre is the mean energy of the middle 80% of its filled states, over all its element's atoms, and its marks are the means around their 10% and 90% points. Its count includes its share of the bonds, so a formally empty shell has one too.", "Energies are from the Fermi level, and states are counted down to −17 eV. A shell may have gaps between its marks, so its centre is a mean and needn't be a level. Weight in a distant band can pull a mark far out, and the centre too.", "Densities of states are of both spins, and are converged to about 5%, except beside narrow peaks and in dips. Those at the Fermi level are averaged over about 0.1 eV, so beside a steep edge they take in its tail.", "The rest of the states lies in shells that aren't named, such as most elements' outer s, or in no orbital, as between the atoms. Most metals' empty p shells aren't projected on, so their neighbours' counts and shares take in part of that weight.", "These states are calculated without spin–orbit coupling, which would split Hf 5d.", "The remaining notes are on the crystal's structure and ground state.", "r²SCAN can give a metal moments that are too large, or that the real one lacks, and can choose the wrong order."], "values": {"filled_shells": {"Hf 5d": {"electrons_per_atom": 3.0, "centre_eV": -1.48, "lower_mark_eV": -4.7, "upper_mark_eV": -0.3}, "Ti 3d": {"electrons_per_atom": 2.9, "centre_eV": -1.25, "lower_mark_eV": -4.1, "upper_mark_eV": -0.2}, "Ga 4s": {"electrons_per_atom": 1.1, "centre_eV": -6.76, "lower_mark_eV": -8.9, "upper_mark_eV": -3.4}, "Ga 4p": {"electrons_per_atom": 2.5, "centre_eV": -2.64, "lower_mark_eV": -6.3, "upper_mark_eV": -0.9}}, "states_at_the_fermi_level_per_eV_per_atom": 0.75, "mean_states_per_eV_per_atom_in_ranges_from_the_fermi_level": {"−1.5 to 0 eV": 0.97, "−0.3 to 0 eV": 0.89, "0 to 0.3 eV": 0.62, "0 to 1.5 eV": 0.62}, "shares_at_the_fermi_level_percent": {"Ti 3d": 59, "Hf 5d": 22, "Ga 4p": 9, "the rest": 9}, "states_at_the_fermi_level_per_eV_per_atom_of_its_element": {"Hf 5d": 0.83, "Ti 3d": 1.1, "Ga 4s": 0.007, "Ga 4p": 0.17}}, "structure": {"cell": {"a": 7.247, "c": 3.278}, "sites": [["Hf", "2a", 0, 0, 0], ["Ti", "4h", 0.1767, 0.6767, 0.5], ["Ga", "4g", 0.3775, 0.8775, 0]], "relaxed_in": "r²SCAN", "starting_structure": "a calculated one from the Alexandria database"}, "ground_state": {"method": "r²SCAN", "program": "our DFT code", "energy_above_hull_meV_per_atom": 63, "magnetic_order": "antiferromagnetic"}, "notes_on_the_results": {"notes": ["Within 1.5 eV of the Fermi level the density of states, per eV and atom and averaged over about 0.1 eV, is highest (1.24) at −0.60 eV. It stays above half of that from −1.93 to +0.13 eV, which reaches beyond those 1.5 eV. Within 1.5 eV of the Fermi level it is lowest (0.55) at +0.50 eV."]}, "run_times": {"this_property": ["Our DFT code, r²SCAN single point with density of states (20 atoms, 150 k-points, 810-point k-mesh for the density of states, spin-polarised): 88 s on 16 vCPUs (AMD EPYC)."]}}